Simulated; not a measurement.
{"formula": "MnPd5Sn3", "space_group": "P6_3/mcm", "property": "relaxed structure and formation energy", "method": {"name": "r²SCAN", "program": "dft", "known_error": "On magnetic metals in our tests, it missed measured formation enthalpies by 0.08 eV per atom and volumes by 2% on average. Its competing phases and elements may have used any of our builds. Put on one zero, their energies agreed within 0.13 meV per atom in nine of ten, but about one magnetic run in fifty ended in another state."}, "notes": ["A learned potential took the relaxation's first steps, and DFT finished it. No distortion of lower symmetry was looked for, except any that an order of spins or orbitals brings, so the crystal may be unstable against one.", "The values with spin–orbit coupling rest on a further run, with no atom moved and the spins started along c. All the others leave it out.", "The hull is built from a list of measured and predicted phases of these elements, in the same method. Most of those were relaxed by a learned potential and then loosely by DFT, which in a few left the potential's cell as it was.", "In our tests the cohesive energies of 22 transition metals missed by 0.4 eV per atom on average, and a compound carries its elements' errors in proportion.", "The states at the Fermi level are averaged over about 0.1 eV.", "A label such as Pd1 counts that element's sites, in the structure's order.", "The formation energy is relative to antiferromagnetic δ-Mn (lower in r²SCAN than its usual form), fcc Pd (ferromagnetic in r²SCAN, unlike the real metal; the moments lower that metal by about 10 meV per Pd atom) and grey Sn.", "Our list of phases has no other structure of this formula, so none was compared.", "r²SCAN puts grey tin, the reference for Sn, about 0.1 eV per atom too far below white tin, the metal (against the real difference in Mehl et al., arXiv:2010.07168). So a metal's formation energy can be about 0.1 eV too high for each Sn atom, as our fit to measured intermetallics also finds, with a wide scatter. That changes its energy above the hull only where elemental Sn is a competing phase.", "r²SCAN can give a metal moments that are too large, or that the real one lacks, and can choose the wrong order."], "values": {"formation_energy_eV_per_atom": -0.477, "energy_above_hull_meV_per_atom": 46, "cohesive_energy_eV_per_atom": 4.2, "band_gap_eV": 0.0, "states_at_fermi_level_per_eV_per_atom": 0.28, "unenhanced_sommerfeld_coefficient_mJ_per_K2_per_mol_of_atoms": 0.66, "density_g_per_cm3": 10.26, "volume_Å3_per_atom": 16.96, "magnetic_order": "ferromagnetic", "kind_of_order_is_decided_in_this_method": true, "net_moment_μB_per_formula_unit": 4.11, "formation_energy_with_spin_orbit_eV_per_atom": -0.471, "band_gap_with_spin_orbit_eV": 0.0, "states_at_fermi_level_with_spin_orbit_per_eV_per_atom": 0.3, "dimensions_of_bonding": 3, "is_polar": false, "nearest_neighbours_Å": {"Pd–Sn": 2.63, "Mn–Pd": 2.78, "Pd–Pd": 2.85}, "neighbours": {"Mn": "6 Pd at 2.78 Å, 2 Mn at 2.85 Å and 6 Sn at 3.16 Å", "Pd1": "8 Pd (2 at 2.85 and 6 at 3.09 Å) and 6 Sn at 2.90 Å", "Pd2": "5 Sn (2 at 2.63, 1 at 2.65 and 2 at 2.88 Å), 2 Mn at 2.78 Å and 4 Pd at 3.09 Å", "Sn": "9 Pd at 2.63 to 2.90 Å and 2 Mn at 3.16 Å"}, "shortest_distances_of_other_pairs_Å": {"Sn–Sn": 3.61}, "lowest_mixture_of_other_formulas": [{"formula": "Pd5Sn3", "space_group": "C2/c", "share_of_atoms": 0.444, "formation_energy_eV_per_atom": -0.523, "structure_is_by_analogy": true}, {"formula": "Pd2MnSn", "space_group": "Fm-3m", "share_of_atoms": 0.444, "formation_energy_eV_per_atom": -0.529, "structure_is_from": "the Materials Project"}, {"formula": "PdSn", "space_group": "Pnma", "share_of_atoms": 0.111, "formation_energy_eV_per_atom": -0.503, "structure_is_from": "the Materials Project"}], "energy_above_that_mixture_meV_per_atom": 46}, "structure": {"cell": {"a": 7.867, "c": 5.695}, "sites": [["Mn", "2b", 0, 0, 0], ["Pd", "4d", "1/3", "2/3", 0], ["Pd", "6g", 0.3037, 0, 0.25], ["Sn", "6g", 0.6408, 0, 0.25]], "relaxed_in": "r²SCAN", "before_relaxation": {"source": "a calculated one from the Alexandria database", "space_group": "P6_3/mcm", "cell": {"a": 7.94, "c": 5.698}, "sites": [["Mn", "2b", 0, 0, 0], ["Pd", "4d", "1/3", "2/3", 0], ["Pd", "6g", 0.3008, 0, 0.25], ["Sn", "6g", 0.6391, 0, 0.25]]}}, "notes_on_the_results": {"notes": ["Its electrons could fill whole bands, but these overlap the next by at least 1.89 eV."]}, "run_times": {"relaxation_and_ground_state": ["The learned potential PET-OMat, first guess at the structure, which DFT may not use (18 atoms): 10 s on 4 vCPUs (AMD EPYC).", "r²SCAN single point, 2 runs (18 atoms, spin-polarised): 36 s (36 k-points) and 59 s (150 k-points, light settings) on 4 vCPUs (Intel Xeon).", "r²SCAN single point, 12 runs (spin-polarised): from 14 s (18 atoms, 6×6×6 k-mesh, light settings) to 8.4 min (72 atoms, 108 k-points) on 16 vCPUs (Intel Xeon), summing to 24 min.", "r²SCAN relaxation, 5 runs (spin-polarised): from 18 s (18 atoms, 175 k-points, 6 steps) to 9.5 min (72 atoms, 108 k-points, 4 steps) on 16 vCPUs (Intel Xeon), summing to 14 min.", "r²SCAN single point with band energies (18 atoms, 432 k-points, bands at 96 k-points, spin-polarised): 66 s on 16 vCPUs (Intel Xeon).", "r²SCAN single point with density of states (18 atoms, 80 k-points, 640-point k-mesh for the density of states, spin-polarised): 24 s on 16 vCPUs (Intel Xeon).", "r²SCAN+SOC single point with density of states (18 atoms, 80 k-points, 640-point k-mesh for the density of states): 1.8 min on 16 vCPUs (Intel Xeon).", "Together these used 11 vCPU-hours."]}}